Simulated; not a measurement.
{"formula": "K3Y2BiO6", "space_group": "C2/m", "property": "refractive index and optical absorption", "method": {"name": "r²SCAN with spin–orbit coupling, by independent particles, with the shift that would give HSE06's gap without the coupling, and without excitons, local fields or phonons", "program": "dft", "known_error": "In our tests it missed 15 measured gaps of compounds of Tl, Pb or Bi by 0.4 eV on average, mostly too low, and eight refractive indices were 4% too high."}, "notes": ["Each transition is smeared by 0.1 eV, which limits how well an onset is placed.", "The remaining notes are on the crystal's structure and ground state.", "With spin–orbit coupling a gap in r²SCAN is usually too narrow, so it needn't be nearer the real one than the gap without."], "structure": {"cell": {"a": 6.061, "b": 10.497, "c": 6.522, "beta": 108.06}, "sites": [["K", "2a", 0, 0, 0], ["K", "4g", 0, 0.3356, 0], ["Y", "4h", 0, 0.1668, 0.5], ["Bi", "2d", 0, 0.5, 0.5], ["O", "4i", 0.2163, 0, 0.6912], ["O", "8j", 0.2376, 0.3262, 0.6915]], "relaxed_in": "r²SCAN", "starting_structure": "a calculated one from the Alexandria database"}, "values": {"refractive_index_at_long_wavelengths": 2.0, "electronic_permittivity": 3.99, "refractive_index_at_589_nm": 2.07, "refractive_index_at_589_nm_by_polarisation": {"perpendicular to the ab plane": 1.98, "along b": 2.11, "along a": 2.11}, "birefringence_at_long_wavelengths": 0.122, "birefringence_at_589_nm": 0.131, "abbe_number": 19, "onset_of_direct_absorption_at_1_per_μm_eV": 3.87, "onset_above_band_gap_eV": 0.03, "onset_of_direct_absorption_at_10_per_μm_eV": 3.87, "direct_absorption_at_589_nm_per_μm": 0, "efficiency_of_an_ideal_solar_cell_0.5_μm_thick_by_direct_absorption_percent": 0.1}, "ground_state": {"method": "r²SCAN", "program": "dft", "energy_above_hull_meV_per_atom": 25, "magnetic_order": "none"}, "notes_on_the_results": {"notes": ["Every transition is moved up by 0.67 eV, which without the coupling would make the least direct gap 4.30 eV, as in HSE06. The coupling narrows r²SCAN's least direct gap by 0.42 eV, to 3.20 eV, which the shift makes 3.87 eV. It narrows r²SCAN's band gap by 0.42 eV, and the same change turns the 4.26 eV in HSE06 into 3.85 eV.", "All polarisations reach 1 per μm together, at 3.87 eV.", "Up to 11 eV, the mean ε₂, smoothed by 0.1 eV, has peaks of 3.5 at 4.0 eV, 6.2 at 5.5 eV and 5.3 at 7.0 eV.", "Without the coupling, by the same functional and shift, absorption would reach 1 per μm at 4.30 eV, which is 0.04 eV above its band gap of 4.26 eV; the spread between polarisations would be 0.18 eV; the index at 589 nm would be 2.03; the Abbe number would be 24.2; a film's efficiency would be 0.0%.", "The remaining notes are on the crystal's structure and ground state.", "Without spin–orbit coupling, a wide gap in r²SCAN of an oxide of Bi is typically within about 10% of the measured edge of absorption."]}, "run_times": {"this_property": ["r²SCAN single point (12 atoms, 48 k-points): 14 s on 4 vCPUs (Intel Xeon).", "HSE06 single point with band energies (12 atoms, 3×3×3 k-mesh, bands at 8 k-points): 10 s on 16 vCPUs (AMD EPYC).", "r²SCAN+SOC single point with band energies (12 atoms, 48 k-points, with a search for the band edges over many further k-points): 16 s on 16 vCPUs (Intel Xeon).", "r²SCAN+SOC single point with independent-particle optics (12 atoms, 84 k-points, 2,268-point k-mesh for the optics, 202 bands): 14 min on 16 vCPUs (Intel Xeon).", "r²SCAN single point with independent-particle optics (12 atoms, 84 k-points, 2,268-point k-mesh for the optics, 101 bands): 55 s on 16 vCPUs (Intel Xeon).", "r²SCAN single point with independent-particle optics (12 atoms, 100 k-points, 101 bands, k·p interpolation between the k-points): 1.7 min on 4 vCPUs (Intel Xeon).", "Together these used 4.3 vCPU-hours."]}}